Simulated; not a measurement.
{"formula": "CH3NH3C4H5O6", "space_group": "P1", "property": "relaxed structure and formation energy", "method": {"name": "r²SCAN+rVV10", "program": "dft", "known_error": "On molecular and organic crystals with hydrogen in our tests, none with a Hubbard U, it put 14 formation energies 0.1 eV per atom below their measured enthalpies, and made volumes 5% too small, on average. Its competing phases and elements may have used any of our builds. Put on one zero, their energies agreed within 0.13 meV per atom in nine of ten, but about one magnetic run in fifty ended in another state."}, "notes": ["The hull is built from a list of measured and predicted phases of these elements, in the same method. Most of those were relaxed by a learned potential and then loosely by DFT, which in a few left the potential's cell as it was.", "The formation energy leaves out zero-point energy, which matters with so much hydrogen, and in our tests those of compounds rich in N–H bonds lay 0.06 to 0.19 eV per atom below their measured enthalpies.", "An organic compound can lie far above the hull and still keep, since its bonds change only over high barriers.", "A label such as C1 counts that element's sites, in the structure's order.", "The formation energy is relative to graphite, H₂ molecules, O₂ molecules and N₂ molecules.", "Our list of phases has no other structure of this formula, so none was compared.", "The gap in r²SCAN+rVV10 is typically 20 to 30% too narrow, by our tests."], "values": {"formation_energy_eV_per_atom": -0.695, "energy_above_hull_meV_per_atom": 142, "cohesive_energy_eV_per_atom": 4.44, "band_gap_eV": 4.79, "gap_is_direct": false, "least_direct_gap_eV": 4.96, "density_g_per_cm3": 1.59, "volume_Å3_per_atom": 8.21, "magnetic_order": "none", "dimensions_of_bonding": 1, "is_polar": true, "nearest_neighbours_Å": {"H–O": 0.98, "H–N": 1.02, "C–H": 1.09, "C–O": 1.23}, "neighbours": {"C1 and C4": "2 O at 1.23 to 1.30 Å (125 to 126° apart) and 1 C at 1.51 to 1.53 Å", "C2 and C3": "1 H at 1.09 to 1.10 Å, 1 O at 1.40 to 1.41 Å and 2 C at 1.51 to 1.54 Å", "C5": "3 H at 1.09 Å and 1 N at 1.48 Å", "H1": "2 O at 1.07 and 1.41 Å (176° apart)", "H2, H3, H4, H5 and H6": "1 C at 1.09 to 1.10 Å", "H7": "1 N at 1.04 Å, facing 1 O at 1.67 Å (N–H···O 171°)", "H8": "1 O at 0.98 Å, facing 1 O at 1.73 Å (O–H···O 169°)", "H9": "1 N at 1.04 Å, facing 1 O at 1.75 Å (N–H···O 174°)", "H10": "1 N at 1.02 Å, facing 1 O at 2.17 Å (N–H···O 130°)", "H11": "1 O at 0.98 Å, facing 1 O at 1.98 Å (O–H···O 142°)", "O1, O3 and O5": "1 H at 0.98 to 1.07 Å and 1 C at 1.30 to 1.41 Å", "O2 and O4": "1 C at 1.23 to 1.25 Å", "O6": "1 C at 1.26 Å and 1 H at 1.41 Å", "N": "3 H (1 at 1.02 and 2 at 1.04 Å) and 1 C at 1.48 Å"}, "lowest_mixture_of_other_formulas": [{"formula": "NH4HCO3", "space_group": "Pccn", "share_of_atoms": 0.435, "formation_energy_eV_per_atom": -0.965, "structure_is_from": "the Materials Project"}, {"formula": "H2O", "space_group": "R-3", "share_of_atoms": 0.391, "formation_energy_eV_per_atom": -1.067, "structure_is_from": "the Materials Project"}, {"formula": "C", "share_of_atoms": 0.174}], "energy_above_that_mixture_meV_per_atom": 142}, "measured": ["Measured at 120 K: a = 5.158 Å, b = 5.326 Å, c = 7.522 Å, α = 78.74°, β = 83.33° and γ = 79.08° (Crystal Structure Report Archive 579, 2008; COD 1519975). The relaxed volume is 4.8% smaller. In the measured cell, the relaxed fractional coordinates put every atom but H within 0.08 Å of its measured place, and every H within 0.26 Å. A measured place of H is often rough, above all where it was found with X-rays, which hardly see H and put it too near the atom that it is bonded to.", "Measured: volume 8.62 Å³/atom (120 K, diffraction)."], "structure": {"cell": {"a": 5.053, "b": 5.236, "c": 7.504, "alpha": 77.91, "beta": 82.51, "gamma": 77.64}, "sites": [["C", "1a", 0, 0, 0], ["C", "1a", 0.0387, 0.2408, 0.2441], ["C", "1a", 0.0949, 0.9665, 0.1882], ["C", "1a", 0.1296, 0.2009, 0.436], ["C", "1a", 0.4743, 0.549, 0.7515], ["H", "1a", 0.0512, 0.1708, 0.7405], ["H", "1a", 0.1684, 0.3622, 0.1509], ["H", "1a", 0.3159, 0.8908, 0.18], ["H", "1a", 0.2869, 0.6543, 0.8129], ["H", "1a", 0.4325, 0.4664, 0.6391], ["H", "1a", 0.5684, 0.3884, 0.8543], ["H", "1a", 0.5597, 0.9082, 0.5982], ["H", "1a", 0.6446, 0.2713, 0.3131], ["H", "1a", 0.7298, 0.7995, 0.7857], ["H", "1a", 0.8211, 0.6564, 0.6002], ["H", "1a", 0.8466, 0.7146, 0.2527], ["O", "1a", 0.1262, 0.1495, 0.8712], ["O", "1a", 0.3808, 0.1458, 0.4502], ["O", "1a", 0.7673, 0.3709, 0.2267], ["O", "1a", 0.8193, 0.8881, 0.9789], ["O", "1a", 0.9576, 0.7914, 0.3171], ["O", "1a", 0.9479, 0.2171, 0.5683], ["N", "1a", 0.6599, 0.7385, 0.6809]], "relaxed_in": "r²SCAN+rVV10", "before_relaxation": {"source": "a measured one from the Crystallography Open Database", "space_group": "P1", "cell": {"a": 5.158, "b": 5.326, "c": 7.522, "alpha": 78.74, "beta": 83.33, "gamma": 79.08}, "sites": [["C", "1a", 0, 0, 0], ["C", "1a", 0.0388, 0.237, 0.2491], ["C", "1a", 0.0901, 0.9712, 0.1896], ["C", "1a", 0.1314, 0.198, 0.44], ["C", "1a", 0.4784, 0.5511, 0.7555], ["H", "1a", 0.0704, 0.1514, 0.7739], ["H", "1a", 0.1529, 0.349, 0.1653], ["H", "1a", 0.2843, 0.9012, 0.187], ["H", "1a", 0.3181, 0.643, 0.8137], ["H", "1a", 0.4302, 0.4747, 0.6582], ["H", "1a", 0.5665, 0.4131, 0.8461], ["H", "1a", 0.5703, 0.8779, 0.6081], ["H", "1a", 0.6752, 0.2863, 0.3167], ["H", "1a", 0.7264, 0.787, 0.7696], ["H", "1a", 0.7958, 0.658, 0.6081], ["H", "1a", 0.8668, 0.7239, 0.2588], ["O", "1a", 0.1193, 0.1536, 0.8762], ["O", "1a", 0.3742, 0.1407, 0.4552], ["O", "1a", 0.7728, 0.3604, 0.2336], ["O", "1a", 0.8309, 0.8806, 0.9754], ["O", "1a", 0.9532, 0.7972, 0.3152], ["O", "1a", 0.9546, 0.2212, 0.5706], ["N", "1a", 0.6603, 0.7364, 0.6778]]}}, "notes_on_the_results": {"notes": ["DFT reaches this structure both by itself and after a learned potential has taken the relaxation's first steps. No distortion of lower symmetry was looked for, except any that an order of spins or orbitals brings, so the crystal may be unstable against one.", "The strongest bonds, judged by their lengths, form chains and separate CH₃NH₃ groups, and the shortest contact between those is H–O at 1.67 Å. Between atoms other than H it is O–O at 2.71 Å.", "The relaxed crystal is itself among the listed phases, and the Materials Project or the COD lists a sample in its space group.", "No moments survive from a start with parallel spins.", "The band gap is indirect, from the zone-boundary point k = (0, 0.5, 0.5) to the zone-boundary point k = (0.5, 0, 0). The least direct gap lies at a point near k = (−0.14, 0.3, 0.04). Here k is in the reciprocal axes of the conventional cell."]}, "run_times": {"relaxation_and_ground_state": ["The learned potential PET-MAD, first guess at the structure, which DFT may not use (23 atoms): 29 s on 4 vCPUs (AMD EPYC).", "r²SCAN+rVV10 single point, 2 runs (23 atoms, 60 k-points, spin-polarised): 9 to 11 s each on 16 vCPUs (AMD EPYC).", "r²SCAN+rVV10 relaxation, 3 runs (23 atoms): from 9 s (32 k-points, 10 steps) to 23 s (60 k-points, 13 steps) on 16 vCPUs (AMD EPYC), summing to 50 s.", "r²SCAN+rVV10 single point with band energies, 2 runs (23 atoms, 60 k-points): 7 s (bands at 195 k-points) and 10 s (bands at 29 k-points) on 16 vCPUs (AMD EPYC).", "Together these used 25 vCPU-minutes."]}}